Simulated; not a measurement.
{"formula": "YFeNiGe2", "space_group": "I-4m2", "property": "magnetic moments under pressure", "method": {"name": "r²SCAN, from cells of slightly less and more volume with the shape and atoms relaxed, at 0 K", "program": "dft", "known_error": "In our tests of r²SCAN on three strongly magnetic metals, the net moment's fall with pressure was within 12% of the measured one in two of them, but three times too small in YFe₂, and in 29 crystals whose d ln m/d ln V was 1 or more, another meta-GGA found no magnetic order in half, and typically differed by a factor of two in the rest."}, "notes": ["The remaining notes are on the crystal's structure and ground state.", "r²SCAN puts the magnetic metals Cr, Fe and Co too low in energy beside many of their compounds, so one that has been made can seem unstable, most of all where that element is among its competing phases.", "r²SCAN can give a metal moments that are too large, or that the real one lacks, and can choose the wrong order."], "structure": {"cell": {"a": 4.052, "c": 9.943}, "sites": [["Y", "2a", 0, 0, 0], ["Fe", "2c", 0, 0.5, 0.25], ["Ni", "2d", 0, 0.5, 0.75], ["Ge", "4e", 0, 0, 0.3719]], "relaxed_in": "r²SCAN", "starting_structure": "a calculated one from the Open Quantum Materials Database"}, "values": {"log_moment_slope_with_log_volume": 1.09, "hydrostatic_bulk_modulus_GPa": 116}, "ground_state": {"method": "r²SCAN", "program": "dft", "energy_above_hull_meV_per_atom": 29, "magnetic_order": "antiferromagnetic"}, "notes_on_the_results": {"notes": ["With 2% less and more volume (steps of 0.02 in ln V), and the shape and atoms relaxed, in the same magnetic order, the pressure changes by +2.43 and −2.23 GPa, which is a bulk modulus of 116 GPa. Each 1% of volume changes a by 0.33% and c by 0.34%.", "The integral of the spin density's size, which is 0.60 μB per atom, changes by −2.26% when squeezed and by +2.11% when stretched, so d ln m/d ln V is 1.09."]}, "run_times": {"this_property": ["r²SCAN relaxation in a fixed cell, 8 runs (10 atoms, 560 k-points, spin-polarised): from 33 s (1 step) to 2.4 min (3 steps) on 16 vCPUs (AMD EPYC), summing to 7.9 min."]}}